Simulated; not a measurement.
{"fragment": "cyclo[C(CH2CH3)(O)CHCHCHCHCH]", "formula": "C8H10O", "face": "Ru(0001)", "about": "Part of a network of reactions for the thermal atomic layer deposition of Ru on itself. The slab was cut from the crystal at rev-vdW-DF2's lattice (a = 2.711, c = 4.276 Å), and is 6.4 Å thick, with its lowest 50% of atoms held. In rev-vdW-DF2's tests of this slab with Cl, CO and an adatom, a finer k-mesh than the energies' moved an energy of adsorption by up to 0.01 eV (0.5%), a wider cell (where the site was the same) by 0.01 eV (0.6%), and more held layers by 0.07 eV (3.3%), where the percentages are of those energies' mean size.", "method": "Plane-wave PAW DFT. rev-vdW-DF2 made the structures and vibrations, from starts that learned potentials proposed, and r²SCAN+rVV10, optB88-vdW and RPBE are single points on those structures. optB88-vdW is close kin to rev-vdW-DF2, so their agreement shows little, and RPBE has no dispersion, so it binds large fragments too weakly. A star marks what is adsorbed. Each fragment is alone in its cell on a clean face, where a film that grows is crowded and rough. Energies are electronic, with no zero-point energy unless they say so. The slab is Ru64, with its lowest 32 atoms held, in a cell of 1.02 nm² by 25 Å, with a dipole correction. Its k-mesh is 2×2 shifted for structures and 3×3 shifted for energies, which are extrapolated from a Gaussian smearing of 0.2 eV. Each energy had a search for lower electronic states. rev-vdW-DF2's also tested for a magnet, and the other methods have spin only where it found one. Free molecules and solids were relaxed in rev-vdW-DF2 too, in cells and meshes of their own, and each method has one cutoff for them and the slab. Atoms count as bonded within 1.22 times the sum of their covalent radii plus 0.1 Å, and hollows of different stacking aren't told apart. Wavenumbers are with the slab held still, so by the reduced mass the stretch of a bond to one of its atoms is too low, by up to about half where that atom is much the lighter.", "search": "The learned potential PET-MAD relaxed 112 starts, which were made by docking it at random sites. It then tried 96 changes to the lowest. Another learned potential relaxed 144 more starts. DFT relaxed 3 of the proposed structures.", "known_errors": ["Against 9 binding energies of H, O and small molecules on Ru, Rh and Ir, derived from measurements, the mean absolute error was 0.33 eV (29% of the mean size) in rev-vdW-DF2, 0.49 (43%) in r²SCAN+rVV10, 0.33 (29%) in optB88-vdW and 0.29 (25%) in RPBE. In rev-vdW-DF2, all of them were too strong. RPBE's error is mostly that of NH₃ and two alkanes, which it binds too weakly or not at all. In rev-vdW-DF2, 7 differences between them of over 0.2 eV (0.61 on average) were 25% off, and 100% had the right sign. So rev-vdW-DF2 missed our pass mark (0.2 eV and 25%, with differences under 50% off and 85% right in sign). Trends between faces are barely tested. No measured case had a halogen, a precursor or a large ligand, or was on Mo or a compound.", "A random 75 early fragments were searched again, about three times as hard and from another seed. In rev-vdW-DF2 that found a state over 0.1 eV lower (3% of a mean formation energy) in 6 of them, by at most 0.8 eV. The larger ones among them had had about 50 to 65 starts on PET-MAD, where later ones have 112."], "first_starts_that_became_something_else_on_PET-MAD": {"CH3CH2C(O)CHCHCHCHCH*": 16, "[CH3][CH2][C]12[CH][CH][CH][CH][CH]1[O]2*": 11, "cyclo[C(CH2CH3)(O)CHCHCCHCH]* + H*": 2, "PhEt* + O*": 2, "others": 1}, "formation_energy_eV": {"reaction": "8 CH4(g) + H2O(g) → cyclo[C(CH2CH3)(O)CHCHCHCHCH]* + 12 H2(g)", "rev-vdW-DF2": 5.63, "r²SCAN+rVV10": 6.34, "optB88-vdW": 5.68, "RPBE": 8.97, "range": "3.34 eV, 50% of their mean size (0.71 eV without RPBE)", "signs": "agree"}, "in_rev-vdW-DF2": {"bonded": "O to 1 Ru; C to 1 Ru (×5)", "bonds_to_the_slab_Å": {"O9–Ru(s)": [1.96], "C10–Ru(s)": [2.16], "C12–Ru(s)": [2.42], "C14–Ru(s)": [2.16], "C16–Ru(s)": [2.41], "C18–Ru(s)": [2.17]}, "own_bonds_Å": {"C1–C5": 1.53, "C5–C8": 1.55, "C8–O9": 1.43, "C8–C10": 1.53, "C10–C12": 1.43, "C12–C14": 1.45, "C14–C16": 1.45, "C8–C18": 1.53, "C16–C18": 1.43}, "bader_charge_e": -0.78, "bader_charges_e": {"C1": 0.03, "C5": 0.05, "C8": 0.52, "O9": -0.94, "C10": -0.13, "C12": -0.12, "C14": -0.11, "C16": -0.12, "C18": -0.13}, "work_function_eV": {"clean": 5.3, "with_it": 4.41}, "d_band_centre_of_the_bonded_atoms_when_clean_eV": -1.46, "largest_move_of_a_slab_atom_Å": 0.05, "wavenumbers_cm-1": "66 92 101 108 151 192 255 269 300 313 384 396 454 511 535 540 593 630 686 756 762 801 803 837 902 902 910 929 950 984 1019 1040 1088 1093 1103 1180 1258 1264 1287 1327 1332 1363 1365 1395 1428 1449 1453 2930 2936 2942 2944 2967 2997 3000 3007 3012 3052", "poses_and_their_eV_above_it_on_the_structures_mesh": [["O to 1 Ru; C to 1 Ru (×5)", 0.0], ["O to 2 Ru; C to 1 Ru (×5)", 0.31]], "structure_Å": "C1 0.00 0.00 5.02; H2 -0.10 -1.08 4.85; H3 0.25 0.15 6.08; H4 -0.99 0.46 4.85; C5 1.07 0.62 4.13; H6 2.06 0.17 4.34; H7 1.17 1.70 4.34; C8 0.83 0.48 2.61; O9 1.95 1.13 2.00; C10 0.80 -0.99 2.19; H11 1.65 -1.57 2.56; C12 -0.45 -1.69 2.12; H13 -0.46 -2.77 2.35; C14 -1.73 -1.00 2.15; H15 -2.58 -1.49 2.63; C16 -1.69 0.45 2.12; H17 -2.63 0.98 2.34; C18 -0.46 1.18 2.19; H19 -0.53 2.21 2.56; Ru(s) 2.01 1.15 0.03; Ru(s) 0.69 -1.21 0.04; Ru(s) -2.04 -1.19 0.02; Ru(s) -0.70 1.19 0.04"}, "run_times": ["a search for a fragment's poses with the learned potential PET-MAD (83 atoms): 460 s on 16 vCPUs (AMD EPYC).", "relaxations with a learned potential, and not DFT (83 atoms): 18 s on one shared H100.", "rev-vdW-DF2 relaxation of a slab, 4 runs (64 to 83 atoms): 29 to 167 s each on 16 vCPUs (AMD EPYC).", "rev-vdW-DF2 single point on a slab, with a search for lower electronic states, 3 runs (64 to 83 atoms): 18 to 417 s each on 16 vCPUs (AMD EPYC).", "r²SCAN+rVV10 single point on a slab, with a search for lower electronic states, 2 runs (64 to 83 atoms): 115 to 149 s each on 16 vCPUs (AMD EPYC).", "optB88-vdW single point on a slab, with a search for lower electronic states, 2 runs (64 to 83 atoms): 35 to 56 s each on 16 vCPUs (AMD EPYC).", "RPBE single point on a slab, with a search for lower electronic states, 2 runs (64 to 83 atoms): 31 to 54 s each on 16 vCPUs (AMD EPYC).", "rev-vdW-DF2 force constants of an adsorbate by finite differences in the DFT code, 4 runs (83 atoms): 322 to 459 s each on 16 vCPUs (AMD EPYC)."]}